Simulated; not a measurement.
{"formula": "Hg4CdTeSe4", "space_group": "I-4m2", "property": "Seebeck coefficient against doping and temperature", "of": {"carriers": "holes"}, "method": {"name": "Boltzmann equation at a constant relaxation time, on HSE06's bands with spin–orbit coupling, as our own script fitted them to its levels and r²SCAN's", "program": "The DFT code and BoltzTraP2 26.3.1", "known_error": "In our tests on five undoped semimetals at 300 K, it had the wrong sign in two, and missed the measured coefficients by 8 to 79 μV/K, while it gave another, Fe₂VAl, a false gap of about 1 eV. In later tests with the DFT code on ScAs and WSi₂, whose bands overlap by over 1 eV, it had the right signs, and missed their small coefficients by up to 7 μV/K. In our tests on 16 doped crystals with gaps under 1 eV in r²SCAN, it missed 66 measured coefficients by 20 μV/K in the median, and nine in ten by under 70."}, "notes": ["BoltzTraP2 interpolated the bands from 154 k-points that symmetry leaves distinct, and misses further points near the edges by about 6 meV.", "The undoped values hang on the gap, and the coefficient above all on the assumption that electrons and holes have the same relaxation time.", "Each mass is that of one parabolic band with as many holes and the same conductivity or Seebeck coefficient. Those are of the holes alone, and count the undoped crystal's own among them.", "The values without an axis are for grains of all orientations side by side.", "While one sign of carrier conducts, the coefficient depends on how the relaxation time changes with energy, and not on its length. The second set of values has scattering in proportion to the density of states, which in doped crystals missed measurements by more, nearly always falling short, and sometimes had the wrong sign.", "Doping only moves the Fermi level in the static crystal's bands, which is crude at 10²¹ per cm³. Phonon drag and polarons are left out, and whether the crystal can be so doped or so heated isn't calculated."], "caution": "Some of these results are doubtful; see the notes after them.", "values": {"seebeck_coefficient_microvolt_per_K": null}, "structure": {"cell": {"a": 4.404, "c": 30.912}, "sites": [["Hg", "4e", 0, 0, 0.1942], ["Hg", "4e", 0, 0, 0.4037], ["Cd", "2a", 0, 0, 0], ["Te", "2c", 0, 0.5, 0.25], ["Se", "4f", 0, 0.5, 0.0476], ["Se", "4f", 0, 0.5, 0.6452]], "relaxed_in": "r²SCAN+rVV10", "starting_structure": "a calculated one, made by putting other elements into a structure from the Materials Project or the Crystallography Open Database and relaxing it with the learned potential PET-OMat"}, "ground_state": {"method": "r²SCAN+rVV10", "program": "dft", "energy_above_hull_meV_per_atom": 23, "magnetic_order": "none"}, "notes_on_the_results": {"notes": ["The fit to HSE06's levels misses by more than our check allows. So the figures are only a guide, and aren't counted as this crystal's values.", "The bands are r²SCAN's, corrected by a fit to HSE06's own levels at 60 k-points. Near the edges the fit misses a point that is left out of it by about 34 meV, on average.", "The bands have next to no gap or overlap, against a gap of 0.01 eV in r²SCAN with spin–orbit coupling. A narrow gap or an overlap can change much with the method, and these results with it.", "Within 0.3 eV of their top, the valence bands have maxima at a point near k = (0, 0, 0.24) (2 valleys). Here k is in the reciprocal axes of the conventional cell. Near the valence band's top the fit misses one of HSE06's own levels by 162 meV, so a valley there may be only the fit's, and the holes' masses and coefficients may be well off. Valleys with a barrier of under 15 meV between them count as one.", "If the real crystal has a gap, even HSE06 may leave it too narrow or closed, since the structure was relaxed without one, which can move the bonds that set it.", "The undoped crystal's own electrons and holes change the coefficient by 10 μV/K or more up to 10¹⁹ per cm³ at 300 K, up to 10²⁰ at 600 K and up to 10²⁰ at 900 K, and the second set's often at heavier doping and lower temperature too. Those values, of which some even have their sign reversed, hang on the gap, and on giving electrons and holes the same relaxation time.", "The highest power factor is sought among the dopings of 10¹⁷ to 10²¹ per cm³ that give the coefficient the carriers' own sign, and leave the Fermi level within 0.5 eV of the gap. At 600 and 900 K it is still rising at one of those limits. At 300, 600 and 900 K its coefficient is under 100 μV/K in size, so the carriers' own conduction of heat would leave a poor thermoelectric.", "The remaining notes are on the crystal's structure and ground state.", "The ground state's bands, in r²SCAN+rVV10, touch or overlap only slightly, and that functional can close a real gap."]}, "run_times": {"this_property": ["r²SCAN single point, 2 runs (10 atoms): 15 s (49 k-points) and 42 s (288 k-points) on 4 vCPUs (AMD EPYC).", "r²SCAN single point with band energies, 2 runs (10 atoms, 243 k-points): 33 s (bands at 245 k-points) and 35 s (bands at 91 k-points) on 16 vCPUs (AMD EPYC).", "r²SCAN single point with band energies (10 atoms, 243 k-points, bands at 3 k-points): 24 s on 4 vCPUs (AMD EPYC).", "r²SCAN+SOC single point with band energies, 8 runs (10 atoms, 200 k-points): from 44 s (bands at 13 k-points) to 87 s (bands at 62 k-points) on 16 vCPUs (AMD EPYC), summing to 8.0 min.", "Gaussian-process model of a hybrid's correction to the bands, 5 runs: 2 to 3 s each on 4 vCPUs (AMD EPYC), summing to 13 s.", "HSE06+SOC single point with band energies, 9 runs (10 atoms, 25 k-points, bands at 6 k-points, light settings): 2.5 to 3.1 min each on 32 vCPUs (AMD EPYC), summing to 26 min.", "BoltzTraP2, band interpolation and Boltzmann transport (10 atoms, 12 bands, 154 irreducible k-points): 6 s on 4 vCPUs (AMD EPYC).", "BoltzTraP2, band interpolation and search for valleys (10 atoms, 12 bands, 154 irreducible k-points): 6 s on 4 vCPUs (AMD EPYC).", "Together these used 16 vCPU-hours."]}}